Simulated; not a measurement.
{"formula": "SrAgAu2In", "space_group": "I-4m2", "property": "optical response and colour of a metal", "method": {"name": "r²SCAN", "program": "dft", "known_error": "In our tests on 21 metals, its reflectance near 633 nm missed the measured one by 4 percentage points in the median, but by 19 to 28 in copper, TiN and AuAl₂, and in an earlier test by 38 in VN."}, "notes": ["The spectrum is that of independent particles, without local fields or spin–orbit coupling. The free electrons' damping isn't calculated, but taken as 0.1 eV. The transitions between bands are smeared by 0.1 eV, and their lifetimes, which would smooth peaks and dips, are left out.", "A reflectance is a flat surface's at normal incidence, and the colour is that of its mirror reflection in daylight. They and ε are means over polarisations. The film is free-standing and has that mean ε, and the sunlight is AM1.5G. The sphere is far smaller than the wavelength, and a value for a range is a mean over photon energy.", "r²SCAN puts the filled d bands of Ag and Au too high, so any transitions from them begin too low, in a true metal by some tenths of an eV.", "The lowest plasmon is taken as the first energy at which ε₁ rises through zero with an ε₂ under 2, or under 5 if that zero is sharp."], "structure": {"cell": {"a": 4.298, "c": 12.831}, "sites": [["Sr", "2a", 0, 0, 0], ["Ag", "2c", 0, 0.5, 0.25], ["Au", "4e", 0, 0, 0.3937], ["In", "2d", 0, 0.5, 0.75]], "relaxed_in": "r²SCAN", "starting_structure": "a calculated one from the Alexandria database"}, "values": {"unscreened_plasma_energy_of_free_electrons_eV": 5.4, "least_unscreened_plasma_energy_over_polarisations_eV": 5.01, "polarisation_of_plasmon_and_onset": "across c", "lowest_plasmon_eV": null, "interband_onset_eV": null, "reflectance_percent": {"450 nm": 64, "550 nm": 67, "633 nm": 75, "650 nm": 74}, "permittivity_at_633_nm": {"ε1": -16, "ε2": 12}, "interband_ε2": {"0.5 eV": 68, "0.75 eV": 50, "1 eV": 33, "1.25 eV": 21, "1.5 eV": 20, "2 eV": 9.8, "3 eV": 4.3, "5 eV": 4.7}, "plasmonic_quality_−ε1/ε2_at_633_nm": 1.4, "colour_CIELAB": {"L*": 87, "a*": 1, "b*": 4, "C*": 5}, "sunlight_absorbed_by_an_opaque_piece_percent": 29, "daylight_through_a_10_nm_film_percent": 38, "width_of_hyperbolic_range_eV": 0.0, "absorption_of_a_small_sphere_in_water_um2_per_um3": {"400 to 700 nm": 33, "700 to 1350 nm": 4.8}, "mean_interband_ε2_from_800_to_2500_nm": 37}, "ground_state": {"method": "r²SCAN", "program": "dft", "energy_above_hull_meV_per_atom": 17, "magnetic_order": "none"}, "notes_on_the_results": {"notes": ["The free electrons' plasma energy is 5.40 eV (5.6 across c and 5.0 along c). The plasmon is given for light polarised across c, where the crystal conducts best. That polarisation's ε₁ first rises through zero at 4.83 eV, but with an ε₂ of 4.7 that is too damped to count as a plasmon. With such a loss a zero counts only if its width is under a fifth of its energy, and this one's width is more than that energy. That polarisation has no plasmon up to 23 eV. By axis, the lowest plasmons are: none under 8 eV (a zero at 4.83 eV is too damped) across c and 7.25 eV (a zero at 3.53 eV is too damped) along c.", "Up to 8 eV, the mean ε₂ of the transitions between bands has a local peak of 5.5 at 4.4 eV. For light polarised across c, the ε₂ of the transitions between bands is already over 1 at 0.3 eV, the lowest energy that is looked at, so no onset is given.", "At 633 nm, by axis, ε is −12 + 11i across c and −24 + 13i along c. Depending on the polarisation, it reflects 70% across c and 84% along c, a contrast of 13 points by the unrounded values.", "Between 0.5 and 5 eV, a small sphere of it in water absorbs with its most prominent peak at 2.96 eV, where its cross-section for each volume is 75 μm² per μm³ and ε is −3.3 + 3.0i for the polarisation that absorbs most. By 5 eV that cross-section has risen further, to 90. The sphere's plasmon needs ε₁ near −3.5 and a small ε₂.", "From 7.02 eV to 7.24 eV, ε₁ is negative for one polarisation and positive for another, and that is the widest of several such stretches. But to count as hyperbolic it has to be larger in size than ε₂ in both, and no such range is 0.05 eV wide. Within that stretch it comes nearest at 7.14 eV, where ε is 0.15 + 2.3i across c and −0.10 + 1.5i along c."]}, "run_times": {"this_property": ["r²SCAN single point with independent-particle optics (5 atoms, 512 k-points, 81 bands, k·p interpolation between the k-points): 58 s on 4 vCPUs (AMD EPYC)."]}}